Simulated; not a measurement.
{"formula": "K3La2BiTe6", "space_group": "C2/m", "property": "relaxed structure and formation energy", "method": {"name": "r²SCAN+rVV10", "program": "dft"}, "notes": ["A learned potential took the relaxation's first steps, and DFT finished it. No distortion of lower symmetry was looked for, except any that an order of spins or orbitals brings, so the crystal may be unstable against one.", "The values with spin–orbit coupling rest on a further run, with no atom moved. All the others leave it out. In our tests on four compounds of Pb, formation energies lay 0.12 eV per atom below measured enthalpies on average without the coupling, and 0.03 below with it.", "The hull is built from a list of measured and predicted phases of these elements, in the same method. Most of those were relaxed by a learned potential and then loosely by DFT, which in a few left the potential's cell as it was.", "Without spin–orbit coupling, which lowers free atoms of Tl, Pb, Bi and Po, the cohesive energy is too high.", "A label such as K1 counts that element's sites, in the structure's order.", "The formation energy is relative to bcc K, double hcp La, rhombohedral Bi and trigonal Te.", "Our list of phases has no other structure of this formula, so none was compared.", "Without spin–orbit coupling, the gap in r²SCAN+rVV10 of a compound of Pb, Bi or Po can be far wider than the real one, as it is in PbTe and Bi₂Te₃.", "With spin–orbit coupling a gap in r²SCAN+rVV10 is usually too narrow, so it needn't be nearer the real one than the gap without."], "values": {"formation_energy_eV_per_atom": -1.398, "energy_above_hull_meV_per_atom": 8, "cohesive_energy_eV_per_atom": 3.8, "band_gap_eV": 2.37, "gap_is_direct": false, "least_direct_gap_eV": 2.57, "density_g_per_cm3": 5.02, "volume_Å3_per_atom": 37.77, "magnetic_order": "none", "formation_energy_with_spin_orbit_eV_per_atom": -1.372, "band_gap_with_spin_orbit_eV": 1.67, "least_direct_gap_with_spin_orbit_eV": 1.71, "dimensions_of_bonding": 3, "is_polar": false, "nearest_neighbours_Å": {"Bi–Te": 3.17, "La–Te": 3.23, "K–Te": 3.5}, "neighbours": {"K1": "6 Te (4 at 3.50 and 2 at 3.56 Å) [KTe₆ octahedron, angles 81 to 99°]", "K2": "6 Te (4 at 3.50 and 2 at 3.55 Å) [KTe₆ octahedron, angles 81 to 98°]", "La": "6 Te (2 at 3.23 and 4 at 3.24 Å) [LaTe₆ octahedron, angles 86 to 93°]", "Bi": "6 Te at 3.17 Å [BiTe₆ octahedron]", "Te1": "1 Bi at 3.17 Å, 2 La at 3.23 Å and 3 K (2 at 3.50 and 1 at 3.56 Å)", "Te2": "1 Bi at 3.17 Å, 2 La at 3.24 Å and 3 K (2 at 3.50 and 1 at 3.55 Å)"}, "lowest_mixture_of_other_formulas": [{"formula": "KLaTe2", "space_group": "R-3m", "share_of_atoms": 0.667, "formation_energy_eV_per_atom": -1.745, "structure_is_from": "the Materials Project"}, {"formula": "KBiTe2", "space_group": "R-3m", "share_of_atoms": 0.333, "formation_energy_eV_per_atom": -0.729, "structure_is_by_analogy": true}], "energy_above_that_mixture_meV_per_atom": 8}, "structure": {"cell": {"a": 8.038, "b": 13.922, "c": 8.533, "beta": 108.32}, "sites": [["K", "2a", 0, 0, 0], ["K", "4g", 0, 0.3325, 0], ["La", "4h", 0, 0.1665, 0.5], ["Bi", "2d", 0, 0.5, 0.5], ["Te", "4i", 0.2462, 0, 0.7189], ["Te", "8j", 0.2364, 0.3365, 0.7188]], "relaxed_in": "r²SCAN+rVV10", "before_relaxation": {"source": "a calculated one from the Alexandria database", "space_group": "C2/m", "cell": {"a": 8.101, "b": 14.032, "c": 8.685, "beta": 108.12}, "sites": [["K", "2a", 0, 0, 0], ["K", "4g", 0, 0.3337, 0], ["La", "4h", 0, 0.1667, 0.5], ["Bi", "2d", 0, 0.5, 0.5], ["Te", "4i", 0.2434, 0, 0.7145], ["Te", "8j", 0.2357, 0.3359, 0.715]]}}, "notes_on_the_results": {"notes": ["Through its 6 Te, La shares edges with 3 La and 3 Bi. Through its 6 Te, Bi shares edges with 6 La. That count leaves out K.", "No moments survive from a start with parallel spins.", "The band gap is indirect, from Γ to the zone-boundary point k = (0, 1, 0). The least direct gap lies at a point near k = (0, 0.62, 0). Here k is in the reciprocal axes of the conventional cell."], "on_the_method": {"known_error": "On compounds with a large volume per atom in our tests, it missed measured formation enthalpies by 0.06 eV per atom and volumes by 1.7% on average. Its competing phases and elements may have used any of our builds. Put on one zero, their energies agreed within 0.13 meV per atom in nine of ten, but about one magnetic run in fifty ended in another state."}}, "run_times": {"relaxation_and_ground_state": ["The learned potential PET-MAD, first guess at the structure, which DFT may not use (12 atoms): 14 s on 4 vCPUs (AMD EPYC).", "r²SCAN+rVV10 single point, 2 runs (12 atoms): 14 s (16 k-points) and 38 s (3×3×3 k-mesh, spin-polarised) on 4 vCPUs (Intel Xeon).", "r²SCAN+rVV10 relaxation, 2 runs (12 atoms): 6 s (100 k-points, 2 steps) and 15 s (3×3×3 k-mesh, 6 steps) on 16 vCPUs.", "r²SCAN+rVV10 single point with band energies, 3 runs (12 atoms, 3×3×3 k-mesh): from 6 s (bands at 27 k-points) to 12 s (bands at 75 k-points) on 16 vCPUs (AMD EPYC), summing to 28 s.", "r²SCAN+rVV10+SOC single point with band energies, 2 runs (12 atoms, 16 k-points): 10 s (bands at 13 k-points) and 37 s (with a search for the band edges over many further k-points) on 16 vCPUs.", "Together these used 30 vCPU-minutes."]}}